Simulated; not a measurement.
{"formula": "MnPt", "space_group": "P4/mmm", "property": "electric field gradients and quadrupole couplings", "method": {"name": "r²SCAN", "program": "dft", "known_error": "In our tests on 74 crystals, none a known magnet or with a U, 83 quadrupole couplings lay typically 10% from the measured ones, but small ones can be far off, and in four salts with nearly degenerate d orbitals Fe's Mössbauer splittings were mostly 1.6 to 3 times too large."}, "notes": ["The gradients are for atoms at rest. Vzz is the tensor's principal value of largest size. A coupling is the size of eQVzz/h, for the isotope's tabulated quadrupole moment Q (Stone, IAEA, INDC(NDS)-0833, 2021).", "Spin–orbit coupling is left out, which can move the gradients at and beside Pt. In our tests it moved some heavy elements' by next to nothing, and Bi's in Bi₂Se₃ by over half.", "The gradients are those of the magnetic state, whose order, uneven filling of the orbitals or slight distortion can give a site a gradient or an asymmetry that the structure's symmetry forbids. Where it makes a site's atoms differ, the largest is given. An NQR line leaves out the hyperfine field of that order, which would split it.", "The remaining notes are on the crystal's structure and ground state.", "r²SCAN can give a metal moments that are too large, or that the real one lacks, and can choose the wrong order.", "r²SCAN's large moments on Mn made several metals' volumes over 5% too large in our tests."], "values": {"sites": {"Mn": {"Vzz_1e21_V_per_m2": -1.68, "asymmetry": 0.0, "Vzz_axis": "along c", "isotope": "55Mn", "quadrupole_coupling_size_MHz": 13.4, "highest_NQR_line_MHz": 4.03}, "Pt": {"Vzz_1e21_V_per_m2": null}}}, "structure": {"cell": {"a": 2.834, "c": 3.659}, "sites": [["Mn", "1a", 0, 0, 0], ["Pt", "1d", 0.5, 0.5, 0.5]], "relaxed_in": "r²SCAN", "starting_structure": "a measured one from the Crystallography Open Database"}, "ground_state": {"method": "r²SCAN", "program": "dft", "energy_above_hull_meV_per_atom": 0, "magnetic_order": "antiferromagnetic"}, "notes_on_the_results": {"notes": ["In 10²¹ V/m², Vzz comes out as +13.5 (asymmetry 0.00) at Pt. That isn't given as a value, since it's what is left of large parts that cancel, on which our codes have disagreed.", "By Löwdin's projections, Mn's d orbitals hold 5.47 electrons, and dxy + dx²−y² − (dxz + dyz)/2 − dz² is −0.02, with z along the axis of Vzz. These counts move charge from anions to cations, so they compare only between sites with like neighbours, and to about 0.03 electron. A positive imbalance makes Vzz more positive, but uneven p orbitals, which aren't counted, often outweigh it."]}, "run_times": {"this_property": ["r²SCAN single point with electric field gradients, 2 runs (4 atoms, spin-polarised): 14 s (6,400 k-points) and 30 s (16,464 k-points) on 16 vCPUs (AMD EPYC).", "r²SCAN single point (4 atoms, 3,528 k-points, spin-polarised): 20 s on 4 vCPUs (AMD EPYC).", "Together these used 13 vCPU-minutes."]}}